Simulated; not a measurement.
{"formula": "Ac2CdOsO8", "space_group": "P-1", "property": "Mössbauer parameters", "of": {"nucleus": "189Os"}, "method": {"name": "r²SCAN", "program": "dft", "known_error": "These runs use's own PAW data, which differ from the ground state's."}, "notes": ["The parameters are for atoms at rest. Velocities are for the γ ray of 36.2 keV. The coupling is eQVzz, for the ground level's tabulated quadrupole moment Q of +860 mb (Stone, IAEA, INDC(NDS)-0833, 2021).", "The isomer shift is against a source of ¹⁸⁹Ir, from the density at the nucleus by a straight line that is fitted to the measured shifts of 5 sites. So few sites, none of them in an alloy, make the known error itself unsure, and three of them are complex ions, which we calculated in salts of our own choice. We haven't compared this nucleus's calculated couplings with measured ones.", "Spin–orbit coupling is left out, which can move the gradients at and beside Os. In our tests it moved some heavy elements' by next to nothing, and Bi's in Bi₂Se₃ by over half.", "The remaining notes are on the crystal's structure and ground state.", "The gap of an oxide of Zn, Cd, In or tetravalent Sn in r²SCAN is often half the real one."], "caution": "The crystal's structure or ground state is in some doubt; see the notes after the results.", "values": {"sites": {"Os": {"isomer_shift_mm_per_s": -2.46, "quadrupole_coupling_mm_per_s": -7.18, "Vzz_1e21_V_per_m2": -10.1, "asymmetry": 0.77, "Vzz_axis": "at 22° to its shortest bond (to O)"}}}, "structure": {"cell": {"a": 4.29, "b": 5.504, "c": 7.36, "alpha": 94.51, "beta": 89.13, "gamma": 94.19}, "sites": [["Cd", "1a", 0, 0, 0], ["Ac", "2i", 0.308, 0.5086, 0.7547], ["Os", "1b", 0, 0, 0.5], ["O", "2i", 0.2212, 0.7846, 0.3539], ["O", "2i", 0.2385, 0.9626, 0.7042], ["O", "2i", 0.2277, 0.3371, 0.0559], ["O", "2i", 0.2594, 0.2691, 0.4434]], "relaxed_in": "r²SCAN", "starting_structure": "a calculated one from the Alexandria database"}, "ground_state": {"method": "r²SCAN", "program": "dft", "energy_above_hull_meV_per_atom": 29, "magnetic_order": "none"}, "notes_on_the_results": {"notes": ["By Löwdin's projections in the DFT code, Os's d orbitals hold 5.39 electrons, and dxy + dx²−y² − (dxz + dyz)/2 − dz² is 0.00, with z along the axis of Vzz. These counts move charge from anions to cations, so they compare only between sites with like neighbours, and to about 0.03 electron. A positive imbalance makes Vzz more positive, but uneven p orbitals, which aren't counted, often outweigh it.", "The remaining notes are on the crystal's structure and ground state.", "The crystal's relaxation moved far from the starting structure."]}, "run_times": {"this_property": ["r²SCAN single point with electric field gradients (12 atoms, 240 k-points): 60 s on 4 vCPUs (Intel Xeon).", "r²SCAN single point (12 atoms, 240 k-points): 37 s on 16 vCPUs (Intel Xeon).", "Together these used 14 vCPU-minutes."]}}